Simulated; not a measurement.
{"formula": "BiCuO2", "space_group": "P6_3/mmc", "property": "refractive index and optical absorption", "method": {"name": "r²SCAN by independent particles, moved to HSE06's gap, without excitons, local fields, phonons or spin–orbit coupling", "program": "dft", "known_error": "In our tests on 54 crystals with direct gaps over 1.2 eV, it missed the refractive index measured below the gap by 3% on average, while Abbe numbers were about a quarter too high, and absorption near the edge was often only half the measured."}, "notes": ["If p, d or f levels of Bi form a band edge, spin–orbit coupling mixes them, which can brighten a weak or forbidden transition, though not one that parity forbids, and can shrink the spread between polarisations.", "The onsets share the error of HSE06's gap. In our tests on 56 compounds of Tl, Pb or Bi, HSE06 without spin–orbit coupling missed the measured gap by 0.5 eV on average, and was usually too wide.", "The remaining notes are on the crystal's structure and ground state.", "r²SCAN binds monovalent Cu in oxides too weakly against divalent Cu and the metal, by about 0.1 eV for each Cu atom in our test against measurement. So it makes Cu₂O unstable against CuO and Cu, though the real one is stable.", "r²SCAN puts Cu's and Ag's filled d levels too high, so such a compound's gap is typically 0.8 to 1.5 eV too narrow, and can close.", "With spin–orbit coupling a gap in r²SCAN is usually too narrow, so it needn't be nearer the real one than the gap without."], "caution": "Some of these results are doubtful; see the notes after them.", "values": {"refractive_index_at_long_wavelengths": 2.36, "electronic_permittivity": 5.57, "refractive_index_at_589_nm": 2.52, "refractive_index_at_589_nm_by_polarisation": {"across c": 2.59, "along c": 2.36}, "birefringence_at_long_wavelengths": 0.169, "birefringence_at_589_nm": 0.233, "abbe_number": null, "onset_of_direct_absorption_at_1_per_μm_eV": 2.69, "onset_above_band_gap_eV": 1.21, "onset_of_direct_absorption_at_10_per_μm_eV": 3.35, "direct_absorption_at_589_nm_per_μm": 0, "efficiency_of_an_ideal_solar_cell_0.5_μm_thick_by_direct_absorption_percent": 4.0}, "structure": {"cell": {"a": 3.721, "c": 11.479}, "sites": [["Bi", "2a", 0, 0, 0], ["Cu", "2c", "1/3", "2/3", 0.25], ["O", "4f", "1/3", "2/3", 0.0931]], "relaxed_in": "r²SCAN", "starting_structure": "a calculated one from the Alexandria database"}, "ground_state": {"method": "r²SCAN", "program": "dft", "energy_above_hull_meV_per_atom": 142, "magnetic_order": "none"}, "notes_on_the_results": {"notes": ["Every transition is moved up by 1.08 eV, which makes the least direct gap 2.64 eV, as in HSE06. The band gap in HSE06 is 1.48 eV, and without phonons nothing is absorbed between the two.", "The transition across r²SCAN's least direct gap, at Γ, is weak: its Kane energy 2|p|²/m is 0.57 eV, as a mean over polarisations (0.85 across c and 0.00 along c). That is summed over the 2 transitions within about 0.03 eV of the lowest. The first transition at that point whose mean Kane energy is 1 eV or more lies 1.37 eV higher.", "Some polarisation reaches 1 per μm at 2.67 eV, and at 2.78 eV all of them do, a spread of 0.12 eV. By axis, it is first reached at 2.67 eV across c and 2.78 eV along c.", "Up to 10 eV, the mean ε₂, smoothed by 0.1 eV, has peaks of 5.4 at 4.1 eV, 7.2 at 5.3 eV and 8.3 at 6.5 eV.", "The mean index rises by 0.1620 from 656 to 486 nm, for an Abbe number of 9.4, which doesn't count, since the crystal absorbs at or near those wavelengths.", "Sunlight (AM1.5G) offers 29.8 mA/cm² above the band gap of 1.48 eV, of which a film 500 nm thick on a mirror, with no reflection at its front, absorbs 3.9 by direct transitions. With only the radiative loss of a perfect absorber with that gap, a film's efficiency would be 4.0%. With so indirect a gap a real film also absorbs with a phonon's help, as silicon does, and could be far more efficient.", "Spin–orbit coupling, which is left out, narrows the least direct gap by 0.27 eV, and may move the onsets by as much. A solar cell's efficiency could be far from this one.", "The remaining notes are on the crystal's structure and ground state.", "Another structure of this formula, one from the Materials Project in space group P2_1/m, lies 92 meV per atom below the crystal."]}, "run_times": {"this_property": ["HSE06 single point with band energies (8 atoms, 147 k-points, bands at 6 k-points): 13 s on 16 vCPUs (AMD EPYC).", "r²SCAN single point with independent-particle optics (8 atoms, 300 k-points, 75 bands, k·p interpolation between the k-points): 34 s on 4 vCPUs (AMD EPYC).", "r²SCAN single point with independent-particle optics (8 atoms, 300 k-points, 1 k-point for the optics, 13 empty bands): 10 s on 4 vCPUs (AMD EPYC).", "Together these used 6.4 vCPU-minutes."]}}